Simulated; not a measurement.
{"formula": "CeZnIn", "space_group": "P6_3/mmc", "property": "orbital make-up of the electronic states", "method": {"name": "r²SCAN, with Löwdin's projections of the states", "program": "our DFT code", "known_error": "In our tests on 61 crystals, our DFT code and VASP agreed within 0.05 eV on a centre and 1 point on a share nine times in ten, but another choice of orbitals often changes a share by 10 to 60% of itself, and typically moves a centre by 0.1 eV, or by 0.3 for an early metal's d and 0.7 for a metal's p."}, "notes": ["Our DFT code projects the states on free atoms' orbitals, made orthogonal by Löwdin's method, and our own script averages over energy, so counts and shares are approximate.", "A shell's centre is the mean energy of the middle 80% of its filled states, over all its element's atoms, and its marks are the means around their 10% and 90% points. Its count includes its share of the bonds, so a formally empty shell has one too.", "In our tests against measurement (in arXiv:1505.05245 and arXiv:2007.11150), r²SCAN put the d states of Zn and Cd 1.6 to 3.2 eV too high.", "Energies are from the Fermi level, and states are counted down to −12 eV, or −17 for Ce 5d, Zn 3d, In 5s and In 5p. A shell may have gaps between its marks, so its centre is a mean and needn't be a level. Weight in a distant band can pull a mark far out, and the centre too.", "Densities of states are of both spins, and are converged to about 5%, except beside narrow peaks and in dips. Those at the Fermi level are averaged over about 0.1 eV, so beside a steep edge they take in its tail.", "The rest of the states lies in shells that aren't named, such as most elements' outer s, or in no orbital, as between the atoms. Most metals' empty p shells aren't projected on, so their neighbours' counts and shares take in part of that weight.", "The d shell of Ce is wide enough to take in part of the neighbours' states, so its weight in the filled states and at the Fermi level can be too high.", "These states are calculated without spin–orbit coupling, which would split Ce 4f and In 5p.", "The remaining notes are on the crystal's structure and ground state.", "A real form can lie above another if it is made at high pressure or temperature. DFT can also misrank two forms, as r²SCAN puts rutile above anatase, and hcp Co above bcc.", "r²SCAN leaves the 4f electron of trivalent Ce at the Fermi level, which can make an insulator a metal. A partly filled 4f shell has several states in r²SCAN, and a calculation can end in one that is up to 0.1 eV per atom above the lowest.", "r²SCAN can give a metal moments that are too large, or that the real one lacks, and can choose the wrong order."], "structure": {"cell": {"a": 4.74, "c": 7.672}, "sites": [["Ce", "2a", 0, 0, 0], ["Zn", "2c", "1/3", "2/3", 0.25], ["In", "2d", "1/3", "2/3", 0.75]], "relaxed_in": "r²SCAN", "starting_structure": "a calculated one from the Materials Project"}, "values": {"filled_shells": {"Ce 5d": {"electrons_per_atom": 2.3, "centre_eV": -1.83, "lower_mark_eV": -5.7, "upper_mark_eV": -0.2}, "Ce 4f": {"electrons_per_atom": 1.1, "centre_eV": -0.37, "lower_mark_eV": -0.9, "upper_mark_eV": -0.2}, "Zn 3d": {"electrons_per_atom": 9.9, "centre_eV": -7.27, "lower_mark_eV": -7.5, "upper_mark_eV": -7.2}, "In 5s": {"electrons_per_atom": 1.3, "centre_eV": -5.57, "lower_mark_eV": -7.5, "upper_mark_eV": -2.8}, "In 5p": {"electrons_per_atom": 2.7, "centre_eV": -1.64, "lower_mark_eV": -4.7, "upper_mark_eV": -0.3}}, "states_at_the_fermi_level_per_eV_per_atom": 0.38, "mean_states_per_eV_per_atom_in_ranges_from_the_fermi_level": {"−1.5 to 0 eV": 0.95, "−0.3 to 0 eV": 0.99, "0 to 0.3 eV": 0.28, "0 to 1.5 eV": 1.67}, "shares_at_the_fermi_level_percent": {"Ce 5d": 46, "In 5p": 26, "Ce 4f": 21, "Zn 3d": 1, "the rest": 6}, "states_at_the_fermi_level_per_eV_per_atom_of_its_element": {"Ce 5d": 0.53, "Ce 4f": 0.24, "Zn 3d": 0.008, "In 5s": 0.004, "In 5p": 0.29}}, "ground_state": {"method": "r²SCAN", "program": "our DFT code", "energy_above_hull_meV_per_atom": 37, "magnetic_order": "antiferromagnetic"}, "notes_on_the_results": {"notes": ["Within 1.5 eV of the Fermi level the density of states, per eV and atom and averaged over about 0.1 eV, is highest (5.65) at the upper end of that range. Within 1.5 eV of the Fermi level it is lowest (0.24) at +0.10 eV.", "The remaining notes are on the crystal's structure and ground state.", "The crystal lies 37 meV per atom above another structure of this formula, one from OQMD in space group P6_3mc."]}, "run_times": {"this_property": ["Our DFT code, r²SCAN single point with density of states (12 atoms, 200 k-points, 1,008-point k-mesh for the density of states, spin-polarised): 97 s on 16 vCPUs (AMD EPYC)."]}}